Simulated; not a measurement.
{"formula": "LaPt2Au10", "space_group": "Fmmm", "property": "Bader charges", "method": {"name": "r²SCAN, with Bader's analysis of the density", "program": "our DFT code", "known_error": "In our tests on over 100 crystals, our DFT code's and VASP's mean charges of an element differed by 0.01 e in the median, and by about 0.3 e at most, in perchlorates, where our DFT code's match a calculation with all the electrons."}, "notes": ["A Bader charge is not an oxidation state: in a salt it's usually smaller, and in an alloy it also counts how the atoms share the space.", "Our own script averages the atoms' charges, and gives any maximum of the density on a bond between two like atoms of a non-metal or metalloid to those atoms.", "Electrons between the atoms, as in an electride, count as an atom's unless the density has a maximum there.", "The values leave out spin–orbit coupling."], "values": {"mean_charges_e": {"La": 1.87, "Pt": -0.23, "Au": -0.14}, "mean_basin_volumes_Å3": {"La": 20.7, "Pt": 17.5, "Au": 19.1}}, "structure": {"cell": {"a": 5.667, "b": 12.981, "c": 13.391}, "sites": [["La", "4a", 0, 0, 0], ["Pt", "8e", 0.25, 0.25, 0], ["Au", "8d", 0.25, 0, 0.25], ["Au", "16m", 0, 0.1087, 0.3926], ["Au", "16m", 0, 0.1741, 0.1682]], "relaxed_in": "r²SCAN", "starting_structure": "a calculated one from the Alexandria database"}, "ground_state": {"method": "r²SCAN", "program": "our DFT code", "energy_above_hull_meV_per_atom": 50, "magnetic_order": "none"}, "run_times": {"this_property": ["Our DFT code, r²SCAN single point with Bader charges (13 atoms, 360 k-points): 29 s on 16 vCPUs (Intel Xeon)."]}}